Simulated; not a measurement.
{"formula": "CsCeS2", "space_group": "R-3m", "property": "electronic permittivity and Born charges", "method": {"name": "HSE06 perturbation theory, with the ions held, on the structure from r²SCAN+rVV10, in its magnetic order", "program": "dft", "known_error": "In our tests of HSE06 on 15 magnetic insulators, beside four in which it gave no value or didn't finish, the electronic permittivity was typically 6% from the measured one, and no crystal's mean error was much over 10%, except in two compounds of Eu, whose values were 20 and 51% too high."}, "notes": ["The indices and the reflectance, at normal incidence, hold well below the gap and above the vibrations, and the polarisability is by Clausius and Mossotti's relation. A single permittivity is a mean over directions, and the single index and the reflectance follow from the mean electronic permittivity. The principal indices are listed lowest first, and the birefringence is their spread.", "Tensors have x along a and y in the plane of a and b, and a Born tensor is that of the atom at its site's listed position, with a row for each direction of the field.", "The structure's stability wasn't tested in HSE06.", "The remaining notes are on the crystal's structure and ground state.", "r²SCAN leaves the 4f electron of trivalent Ce at the Fermi level, which can make an insulator a metal. A partly filled 4f shell has several states in r²SCAN, and a calculation can end in one that is up to 0.1 eV per atom above the lowest.", "Beside the open 4f shell of trivalent Ce, Eu or Yb, the gap in r²SCAN+rVV10 usually opens at the 4f levels, and was 4 to 8 times too narrow in our tests on five oxides.", "r²SCAN+rVV10 can choose the wrong magnetic order, or give one to a crystal that really has none."], "caution": "Some of these results are doubtful; see the notes after them.", "values": {"electronic_permittivity": 4.38, "refractive_index": 2.09, "principal_refractive_indices": [1.995, 2.14, 2.14], "birefringence": 0.145, "reflectance_below_the_gap": 0.125, "electronic_polarisability_Å3_per_formula_unit": 15.9, "electronic_permittivity_tensor": [[4.58, 0, 0], [0, 4.58, 0], [0, 0, 3.98]], "born_charges_e": [{"site": "Cs", "mean": 1.4, "tensor": [[1.09, 0, 0], [0, 1.09, 0], [0, 0, 2.01]]}, {"site": "Ce", "mean": 3.62, "tensor": [[4.36, 0, 0], [0, 4.36, 0], [0, 0, 2.15]]}, {"site": "S", "mean": -2.51, "tensor": [[-2.72, 0, 0], [0, -2.72, 0], [0, 0, -2.08]]}]}, "structure": {"cell": {"a": 4.258, "c": 24.072}, "sites": [["Cs", "3a", 0, 0, 0], ["Ce", "3b", 0, 0, 0.5], ["S", "6c", 0, 0, 0.2292]], "relaxed_in": "r²SCAN+rVV10", "starting_structure": "a calculated one from the Materials Project"}, "ground_state": {"method": "r²SCAN+rVV10", "program": "dft", "energy_above_hull_meV_per_atom": 0, "magnetic_order": "ferromagnetic", "kind_of_order_is_decided_in_this_method": false}, "notes_on_the_results": {"notes": ["Where the gap without exact exchange is narrow or closed, as it is here, HSE06's electronic permittivity can be far off.", "The remaining notes are on the crystal's structure and ground state.", "The magnetic order is undecided, since the lowest states are too close to rank with confidence.", "The gap depends on the order: in r²SCAN+rVV10 and on the same k-points, another state, with opposed spins and no net moment, has a gap that is 0.05 eV wider."]}, "run_times": {"this_property": ["HSE06 single point (4 atoms, 64 k-points, spin-polarised): 41 s on 16 vCPUs (AMD EPYC).", "HSE06 DFPT permittivity and Born charges with their ground state (4 atoms, 64 k-points, 256-point k-mesh for the field's response in a reduced basis, 1,152-point k-mesh for the sum of the electric susceptibility, 3×3×3 k-mesh for the exact exchange in that response, spin-polarised): 19 min on 32 vCPUs (AMD EPYC).", "Together these used 10 vCPU-hours."]}}